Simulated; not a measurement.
{"formula": "BaFe(BO3)2", "space_group": "P-1", "property": "relaxed structure and formation energy", "method": {"name": "r²SCAN+U (U = 2.5 eV on Fe)", "program": "dft", "known_error": "On oxides and halides with a U in our tests, it missed measured formation enthalpies by 0.03 eV per atom and volumes by 1% on average. Its competing phases and elements may have used any of our builds. Put on one zero, their energies agreed within 0.13 meV per atom in nine of ten, but about one magnetic run in fifty ended in another state."}, "notes": ["A learned potential took the relaxation's first steps, and DFT finished it. No distortion of lower symmetry was looked for, except any that an order of spins or orbitals brings, so the crystal may be unstable against one.", "The hull is built from a list of measured and predicted phases of these elements, in the same method. Most of those were relaxed by a learned potential and then loosely by DFT, which in a few left the potential's cell as it was.", "The energies of the metals with a U, and of O₂, F₂ and Cl₂, each have a shift that is fitted to measured formation enthalpies.", "A label such as O1 counts that element's sites, in the structure's order.", "The formation energy is relative to bcc Ba, Fe's fitted energy, α-rhombohedral B and O₂'s fitted energy.", "Our list of phases has no other structure of this formula, so none was compared.", "Its gap is called direct or indirect in the zone of the magnetic cell, which is twice as large as the crystal's primitive cell and folds its bands.", "In our tests on oxides, the gap in r²SCAN with a U missed measured ones by 0.5 eV on average, and was about as often too wide as too narrow.", "r²SCAN+U can choose the wrong magnetic order, or give one to a crystal that really has none."], "caution": "Some of these results are doubtful; see the notes after them.", "structure": {"cell": {"a": 4.835, "b": 4.971, "c": 6.354, "alpha": 91.69, "beta": 111.01, "gamma": 118.51}, "sites": [["Ba", "1a", 0, 0, 0], ["Fe", "1g", 0, 0.5, 0.5], ["B", "2i", 0.4562, 0.2353, 0.6834], ["O", "2i", 0.227, 0.3185, 0.6993], ["O", "2i", 0.2356, 0.5265, 0.3121], ["O", "2i", 0.3978, 0.9462, 0.7082]], "relaxed_in": "r²SCAN+U (U = 2.5 eV on Fe)", "before_relaxation": {"source": "a calculated one from the Alexandria database", "space_group": "R-3", "cell": {"a": 5.056, "c": 17.459}, "sites": [["Ba", "3a", 0, 0, 0], ["Fe", "3b", 0, 0, 0.5], ["B", "6c", 0, 0, 0.2314], ["O", "18f", 0.0305, 0.4427, 0.9018]]}}, "values": {"formation_energy_eV_per_atom": -2.432, "energy_above_hull_meV_per_atom": 85, "band_gap_eV": 0.45, "gap_is_direct": false, "least_direct_gap_eV": 0.53, "density_g_per_cm3": 4.25, "volume_Å3_per_atom": 12.15, "magnetic_order": "antiferromagnetic", "kind_of_order_is_decided_in_this_method": false, "net_moment_μB_per_formula_unit": 0.0, "dimensions_of_bonding": 3, "is_polar": false, "nearest_neighbours_Å": {"B–O": 1.35, "Fe–O": 1.89, "Ba–O": 2.7}, "neighbours": {"Ba": "8 O (6 at 2.70 to 2.72 and 2 at 3.20 Å) [4 more O at 3.39 to 3.46 Å]", "Fe": "6 O (2 at 1.89, 2 at 1.91 and 2 at 2.07 Å) [FeO₆ octahedron]", "B": "3 O (1 at 1.35, 1 at 1.38 and 1 at 1.39 Å)", "O1": "1 B at 1.39 Å, 1 Fe at 1.91 Å (B–O–Fe 130°) and 1 Ba at 2.72 Å", "O2": "1 B at 1.38 Å, 1 Fe at 1.89 Å (B–O–Fe 132°) and 1 Ba at 2.70 Å", "O3": "1 B at 1.35 Å, 1 Fe at 2.07 Å (B–O–Fe 131°) and 2 Ba at 2.71 and 3.20 Å"}, "shortest_distances_of_other_pairs_Å": {"Ba–B": 3.34, "Ba–Fe": 3.98}, "lowest_mixture_of_other_formulas": [{"formula": "BaB2O4", "space_group": "P2_1/c", "share_of_atoms": 0.7, "formation_energy_eV_per_atom": -2.987, "structure_is_from": "our own calculations"}, {"formula": "Fe2O3", "space_group": "R-3c", "share_of_atoms": 0.25, "formation_energy_eV_per_atom": -1.703, "structure_is_from": "the Materials Project"}, {"formula": "O2", "share_of_atoms": 0.05}], "energy_above_that_mixture_meV_per_atom": 85}, "notes_on_the_results": {"notes": ["The crystal's relaxation began in space group R-3 with 10 atoms in the primitive cell, and didn't keep that symmetry.", "Through its 8 O, Ba shares edges with 2 Ba, 2 Fe and 2 B, and corners with 4 Fe and 4 B. Through its 6 O, Fe shares edges with 2 Ba, and corners with 4 Ba and 6 B. Through its 3 O, B shares an edge with 1 Ba, and corners with 2 Ba and 3 Fe.", "The BaB₂O₄ in the mixture lies 8 meV per atom below a measured form, which is in space group R3c (COD 2015570).", "The magnetic order is undecided, since the states that were compared may fill their orbitals differently.", "Against the structure on which the magnetic orders were first compared, the lowest one's relaxation strains the crystal by up to 3.3% and shifts atoms by up to 0.12 Å.", "Occupations of the d shells' natural orbitals, out of 1 for each spin, with U = 2.5 eV on Fe: Fe, majority 1.00, 0.99 × 3, 0.78 and minority 0.33, 0.27, 0.14, 0.12, 0.10.", "The electrons with a U may settle in several states, and this is the lowest that a search found in this cell."]}, "run_times": {"relaxation_and_ground_state": ["The learned potential PET-OMat, first guess at the structure, which DFT may not use (10 atoms): 13 s on 4 vCPUs (Intel Xeon).", "r²SCAN+U single point, 20 runs: from 8 s (10 atoms, 100 k-points, spin-polarised, light settings) to 21 s (10 atoms, 120 k-points, spin-polarised, light settings) on 4 vCPUs (AMD EPYC), summing to 4.6 min.", "r²SCAN+U single point, 21 runs (spin-polarised): from 8 s (20 atoms, 98 k-points, light settings) to 33 s (20 atoms, 200 k-points) on 16 vCPUs, summing to 6.3 min.", "r²SCAN+U search for the lowest filling of the orbitals, 4 runs (spin-polarised, light settings): from 6 s (10 atoms, 25 k-points) to 12 s (20 atoms, 18 k-points) on 4 vCPUs (AMD EPYC), summing to 35 s.", "r²SCAN+U relaxation, 8 runs (spin-polarised): from 10 s (10 atoms, 81 k-points, 7 steps) to 79 s (20 atoms, 168 k-points, 12 steps) on 16 vCPUs (AMD EPYC), summing to 5.0 min.", "r²SCAN+U single point (10 atoms, 196 k-points, light settings): 7 s on 4 vCPUs (AMD EPYC).", "r²SCAN+U single point with band energies, 2 runs (20 atoms, 200 k-points, spin-polarised): 40 s (bands at 44 k-points) and 53 s (bands at 287 k-points) on 16 vCPUs (AMD EPYC).", "Together these used 3.8 vCPU-hours."]}}